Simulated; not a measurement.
{"formula": "AgAuO2", "space_group": "I4_122", "property": "Mössbauer parameters", "of": {"nucleus": "197Au"}, "method": {"name": "r²SCAN", "program": "dft", "known_error": "Those of linear gold(I) were 11 to 38% too small, and those of square-planar gold(III) up to 1.9 mm/s off, most of all where the measured one is near zero."}, "notes": ["Spin–orbit coupling is left out, which can move the gradients at and beside Au. In our tests it moved some heavy elements' by next to nothing, and Bi's in Bi₂Se₃ by over half.", "The remaining notes are on the crystal's structure and ground state.", "r²SCAN puts Cu's and Ag's filled d levels too high, so such a compound's gap is typically 0.8 to 1.5 eV too narrow, and can close."], "caution": "The crystal's structure or ground state is in some doubt; see the notes after the results.", "values": {"sites": {"Au": {"isomer_shift_mm_per_s": null, "quadrupole_splitting_mm_per_s": 2.07, "Vzz_1e21_V_per_m2": 19.0, "asymmetry": 0.41, "Vzz_axis": "at right angles to c"}}}, "structure": {"cell": {"a": 4.728, "c": 10.668}, "sites": [["Ag", "4a", 0, 0, 0], ["Au", "4b", 0, 0, 0.5], ["O", "8f", 0.2848, 0.25, 0.125]], "relaxed_in": "r²SCAN", "starting_structure": "a calculated one from the Materials Project"}, "ground_state": {"method": "r²SCAN", "program": "dft", "energy_above_hull_meV_per_atom": 71, "magnetic_order": "none"}, "notes_on_the_results": {"notes": ["The parameters are for atoms at rest. Velocities are for the γ ray of 77.3 keV. The splitting has the sign of eQVzz, for the ground level's tabulated quadrupole moment Q of +547 mb (Stone, IAEA, INDC(NDS)-0833, 2021).", "At Au the isomer shift comes out as +0.47 mm/s.", "By Löwdin's projections in the DFT code, Au's d orbitals hold 9.10 electrons, and dxy + dx²−y² − (dxz + dyz)/2 − dz² is −0.56, with z along the axis of Vzz. These counts move charge from anions to cations, so they compare only between sites with like neighbours, and to about 0.03 electron. A positive imbalance makes Vzz more positive, but uneven p orbitals, which aren't counted, often outweigh it.", "The isomer shift is against a source in Pt, from the density at the nucleus by a straight line that is fitted to the measured shifts of 12 sites. It misses those by nearly a fifth of their range, so the shift isn't given as a value.", "The remaining notes are on the crystal's structure and ground state.", "The crystal lies 71 meV per atom above another structure of this formula, one from the Materials Project in space group P2_1/c."]}, "run_times": {"this_property": ["r²SCAN single point with electric field gradients (8 atoms, 3,456 k-points): 98 s on 4 vCPUs (Intel Xeon).", "r²SCAN single point with electric field gradients on a coarser k-mesh as a check (8 atoms, 1,600 k-points): 32 s on 4 vCPUs (Intel Xeon).", "r²SCAN single point (8 atoms, 864 k-points): 58 s on 4 vCPUs (Intel Xeon).", "Together these used 13 vCPU-minutes."]}}